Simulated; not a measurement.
{"material": "amorphous Ge₂₈As₂₃Te₃₀Se₁₉", "family": "infrared chalcogenide glasses", "design": {"base": "As", "second": "Se", "second_percent": 19, "third": "Ge", "third_percent": 28, "fourth": "Te", "fourth_percent": 30}, "nominal_atomic_percent": {"As": 23.0, "Ge": 28.0, "Se": 19.0, "Te": 30.0}, "method": "One cell of this glass, which learned potentials quenched from the melt and DFT then relaxed. One cell's values scatter about the glass's. The melts were cooled under a load, which was chosen to bring six trial glasses near their measured densities. So fast a quench leaves more disorder than a real glass has, and the composition may really crystallise or unmix. VASP then calculated the cells in r²SCAN+rVV10 at one k-point, without spin. A cell counts as relaxed if no force is over 0.15 eV/Å. A learned potential proposes how the ions follow a strain or a field, and directions in which it slides are pinned. That can leave one cell's modulus a fifth too high. The moduli are Voigt's averages, an upper bound. Neighbours are counted within 0.4 Å of the sum of their covalent radii but not across four-membered rings, and their means are over the atoms. The mean bond length averages each kind of bond's median. The formation energy is from the elements' crystals and molecules, whose runs had their own cutoff and k-meshes, with no correction. The electrons' responses are plain r²SCAN's. The spectrum is of independent electrons on a finer mesh, with the empty bands raised by HSE06's shift. Tauc's line is fitted where α is 100,000 to 400,000 per cm. The index is at 1550 nm, from that spectrum alone. The index leaves out the defects' absorption, below the Tauc gap or under 0.25 eV in r²SCAN. A nearly gapless cell's index can be a fifth from the others'.", "check_against_measurements": {"summary": "Against measurements on chalcogenide films and glasses, this method's mean error, and its root-mean-square error in a change, were: density 3% low and 4% (32 cases, and 1 with no value); Young's modulus 14% low and 20% (32 cases); index 7% high and 11% (18 cases); dielectric constant κ 4% high and 24% (8 cases, and 2 with no value); Tauc gap 22% low and 29% (27 cases). Over amorphous materials of all sorts, they were 1% high and 2% for 50 bond lengths, and 1% high and 13% for 53 coordination numbers. Between like materials the Tauc gap did no better than predicting no change. There were too few cases to judge dielectric constant κ. No formation energy or thermal conductivity was compared.", "properties": {"density": {"bar": "met", "least_change_taken_as_resolved": "10%"}, "Young's modulus": {"bar": "missed, with an error in a change of 20%, against a bar of 13% and 44% for predicting no change", "least_change_taken_as_resolved": "22%"}, "refractive index": {"bar": "missed, with an error in a change of 11%, against a bar of 3.5% and 22% for predicting no change", "least_change_taken_as_resolved": "13%"}, "mean bond length": {"bar": "missed, with an error in a change of 2.7% among films, against a bar of 2% and 22% for predicting no change", "least_change_taken_as_resolved": "4%"}, "mean coordination number": {"bar": "missed, with an error in a change of 13% (15% among films), against a bar of 10% and 69% for predicting no change", "least_change_taken_as_resolved": "17%"}}, "failed": {"Tauc gap, between like materials": "an error in a change of 29%, against a bar of 9% and 24% for predicting no change"}}, "atoms_in_the_cell": {"As": 22, "Ge": 27, "Se": 18, "Te": 29}, "density_g_per_cm3": 4.903, "youngs_modulus_gpa": 19.229, "mean_coordination": 2.854, "mean_bond_length_angstrom": 2.543, "formation_energy_ev_per_atom": 0.009, "bulk_modulus_gpa": 15.563, "shear_modulus_gpa": 7.429, "failures": [], "structure_from_the_learned_potential": {"cubic_cell_side_angstrom": 14.263, "positions_angstrom": {"As": [[0.278, 9.008, 14.047], [0.759, 0.634, 9.681], [12.1, 11.396, 13.376], [14.158, 8.036, 10.066], [6.602, 11.46, 6.984], [8.493, 4.746, 10.686], [6.524, 13.81, 0.399], [6.382, 5.578, 9.773], [13.172, 13.236, 10.091], [12.781, 5.611, 7.808], [7.963, 5.118, 13.051], [6.572, 3.031, 13.04], [1.574, 13.342, 7.896], [2.52, 4.212, 3.283], [1.053, 6.449, 5.359], [5.76, 7.461, 11.298], [13.992, 12.601, 12.317], [7.171, 11.6, 1.34], [14.248, 11.557, 8.595], [8.419, 12.127, 8.486], [8.034, 13.31, 4.909], [1.217, 8.129, 3.528]], "Ge": [[3.629, 7.194, 1.478], [8.234, 1.056, 3.62], [12.533, 12.654, 1.209], [10.497, 11.03, 7.632], [13.554, 0.71, 12.912], [5.104, 13.337, 7.508], [5.608, 12.82, 4.088], [6.199, 2.472, 3.394], [1.271, 5.984, 10.012], [11.966, 10.008, 3.984], [7.683, 9.462, 4.794], [5.139, 10.319, 0.874], [9.934, 4.071, 5.396], [5.404, 9.534, 8.022], [8.373, 14.207, 7.167], [6.938, 9.404, 10.214], [13.857, 7.689, 1.735], [13.514, 5.019, 13.177], [10.334, 2.164, 13.021], [2.495, 8.02, 13.305], [4.066, 8.087, 9.625], [9.263, 8.833, 10.849], [1.791, 10.66, 1.175], [5.025, 9.288, 4.556], [8.178, 11.05, 13.4], [6.958, 5.855, 3.782], [13.34, 4.978, 5.496]], "Se": [[3.125, 6.182, 8.55], [3.467, 11.188, 13.676], [3.495, 12.481, 9.086], [6.442, 11.191, 11.781], [10.568, 0.856, 7.514], [3.776, 10.716, 2.846], [13.728, 5.381, 1.362], [11.323, 5.777, 4.487], [11.65, 8.472, 2.208], [8.405, 7.595, 3.265], [7.069, 4.245, 2.045], [3.935, 13.82, 5.539], [10.029, 4.362, 13.965], [7.653, 4.623, 5.734], [8.481, 0.616, 1.274], [5.799, 8.063, 0.701], [0.089, 4.217, 8.984], [3.543, 9.823, 6.332]], "Te": [[5.046, 3.691, 11.02], [4.78, 0.5, 2.172], [4.321, 3.18, 5.013], [3.605, 4.495, 0.955], [10.005, 12.784, 12.662], [10.499, 2.236, 3.702], [4.471, 6.707, 4.169], [12.579, 12.423, 6.731], [9.338, 8.74, 13.444], [10.316, 3.337, 7.907], [12.833, 7.569, 12.426], [0.86, 2.201, 2.892], [14.164, 2.477, 5.437], [10.144, 6.592, 9.933], [10.449, 9.036, 5.944], [11.988, 0.994, 0.721], [0.215, 10.28, 4.638], [0.773, 13.052, 1.723], [1.913, 5.437, 12.477], [13.995, 7.911, 7.083], [1.553, 1.866, 13.316], [6.415, 1.18, 8.362], [2.678, 0.144, 11.412], [7.024, 7.816, 6.937], [8.187, 1.368, 11.8], [12.143, 2.066, 11.165], [2.042, 9.375, 10.844], [10.887, 12.241, 3.185], [11.379, 10.135, 9.926]]}}, "structure_relaxed_by_dft": {"cubic_cell_side_angstrom": 14.353, "positions_angstrom": {"As": [[0.31, 9.029, 14.088], [0.723, 0.627, 9.78], [12.134, 11.408, 13.417], [14.278, 8.166, 10.149], [6.65, 11.545, 7.014], [8.51, 4.774, 10.656], [6.582, 13.881, 0.469], [6.381, 5.66, 9.823], [13.229, 13.268, 10.224], [12.833, 5.617, 7.74], [8.017, 5.103, 13.05], [6.654, 3.008, 13.106], [1.597, 13.379, 8.018], [2.485, 4.254, 3.212], [1.051, 6.504, 5.351], [5.794, 7.527, 11.392], [14.09, 12.635, 12.453], [7.222, 11.646, 1.383], [14.331, 11.599, 8.695], [8.483, 12.184, 8.526], [8.047, 13.51, 5.004], [1.258, 8.22, 3.52]], "Ge": [[3.684, 7.223, 1.53], [8.24, 1.148, 3.708], [12.461, 12.612, 1.211], [10.564, 11.105, 7.647], [13.69, 0.677, 13.056], [5.129, 13.376, 7.606], [5.647, 12.908, 4.221], [6.218, 2.522, 3.35], [1.231, 6.072, 10.055], [12.04, 10.057, 4.004], [7.841, 9.428, 4.906], [5.147, 10.407, 0.926], [10.013, 4.149, 5.384], [5.455, 9.615, 8.059], [8.423, 14.337, 7.272], [6.938, 9.517, 10.302], [13.98, 7.777, 1.725], [13.711, 4.992, 13.269], [10.439, 2.165, 13.07], [2.589, 8.068, 13.405], [4.1, 8.177, 9.714], [9.285, 8.933, 10.889], [1.773, 10.736, 1.14], [5.094, 9.366, 4.613], [8.188, 11.142, 13.498], [7.022, 5.886, 3.777], [13.45, 5.001, 5.42]], "Se": [[3.107, 6.308, 8.61], [3.501, 11.418, 13.851], [3.507, 12.531, 9.213], [6.449, 11.314, 11.861], [10.628, 0.898, 7.576], [3.762, 10.68, 2.891], [13.81, 5.46, 1.349], [11.404, 5.867, 4.474], [11.78, 8.635, 2.13], [8.495, 7.614, 3.291], [7.161, 4.302, 2.017], [3.908, 13.865, 5.672], [10.094, 4.357, 13.999], [7.714, 4.627, 5.741], [8.518, 0.652, 1.357], [5.83, 8.164, 0.686], [0.038, 4.28, 9.058], [3.563, 9.78, 6.425]], "Te": [[5.093, 3.748, 11.145], [4.831, 0.512, 2.209], [4.246, 3.135, 4.921], [3.68, 4.526, 0.935], [10.06, 12.839, 12.723], [10.563, 2.263, 3.74], [4.551, 6.742, 4.214], [12.679, 12.507, 6.823], [9.371, 8.839, 13.497], [10.514, 3.42, 7.881], [12.952, 7.53, 12.463], [0.908, 2.2, 2.762], [14.267, 2.497, 5.324], [10.163, 6.677, 9.976], [10.572, 9.052, 6.009], [12.031, 0.928, 0.72], [0.212, 10.321, 4.665], [0.6, 13.064, 1.761], [1.985, 5.534, 12.508], [14.021, 7.96, 7.044], [1.604, 1.863, 13.453], [6.414, 1.124, 8.521], [2.676, 0.143, 11.484], [7.071, 7.823, 7.032], [8.305, 1.327, 11.857], [12.325, 2.082, 11.287], [2.084, 9.47, 11.021], [10.837, 12.249, 3.241], [11.426, 10.203, 9.942]]}}, "run_times": ["melt and quench on a learned NEP in LAMMPS, and an anneal on PET-MAD-S 1.6, 6 runs (96 to 104 atoms): 970 to 1,148 s each on 4 vCPUs (AMD EPYC).", "r²SCAN+rVV10 relaxation in VASP, 6 runs (96 to 104 atoms): 330 to 967 s each on 16 vCPUs (AMD EPYC, Intel Xeon).", "r²SCAN response to a field in VASP, 4 runs (96 to 104 atoms): 1,526 to 2,814 s each on 16 vCPUs (AMD EPYC, Intel Xeon).", "r²SCAN+rVV10 force constants in VASP, 4 runs (96 to 104 atoms): 473 to 683 s each on 16 vCPUs (AMD EPYC, Intel Xeon).", "r²SCAN+rVV10 elastic constants in VASP, 6 runs (96 to 104 atoms): 668 to 1,226 s each on 16 vCPUs (AMD EPYC, Intel Xeon).", "HSE06 levels in VASP, 4 runs (96 to 104 atoms): 202 to 267 s each on 16 vCPUs (AMD EPYC, Intel Xeon).", "r²SCAN optical spectrum in VASP, 4 runs (96 to 104 atoms): 410 to 936 s each on 16 vCPUs (AMD EPYC, Intel Xeon)."]}